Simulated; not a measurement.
{"formula": "FeRh4CuAl2", "space_group": "P4/mmm", "property": "electric field gradients and quadrupole couplings", "method": {"name": "r²SCAN", "program": "dft", "known_error": "In our tests on 74 crystals, none a known magnet or with a U, 83 quadrupole couplings lay typically 10% from the measured ones, but small ones can be far off, and in four salts with nearly degenerate d orbitals Fe's Mössbauer splittings were mostly 1.6 to 3 times too large."}, "notes": ["The gradients are for atoms at rest. Vzz is the tensor's principal value of largest size. A coupling is the size of eQVzz/h, for the isotope's tabulated quadrupole moment Q (Stone, IAEA, INDC(NDS)-0833, 2021). A site's number counts its element's sites in the structure's order.", "At Fe, Rh, Al1 and Al2, a coarser mesh of k-points may change the gradient by up to a quarter, or by 0.04 × 10²¹ V/m² where it is small.", "The gradients are those of the magnetic state, whose order, uneven filling of the orbitals or slight distortion can give a site a gradient or an asymmetry that the structure's symmetry forbids. Where it makes a site's atoms differ, the largest is given. An NQR line leaves out the hyperfine field of that order, which would split it.", "The remaining notes are on the crystal's structure and ground state.", "r²SCAN puts the magnetic metals Cr, Fe and Co too low in energy beside many of their compounds, so one that has been made can seem unstable, most of all where that element is among its competing phases.", "r²SCAN can give a metal moments that are too large, or that the real one lacks, and can choose the wrong order."], "caution": "Some of these results are doubtful; see the notes after them.", "values": {"sites": {"Fe": {"Vzz_1e21_V_per_m2": -0.4, "asymmetry": 0.0}, "Rh": {"Vzz_1e21_V_per_m2": -1.75, "asymmetry": 0.85}, "Cu": {"Vzz_1e21_V_per_m2": 0.18, "asymmetry": 0.0, "Vzz_axis": "along c", "isotope": "63Cu", "quadrupole_coupling_size_MHz": 0.975, "highest_NQR_line_MHz": 0.487}, "Al1": {"Vzz_1e21_V_per_m2": -0.13, "asymmetry": 0.0, "isotope": "27Al", "quadrupole_coupling_size_MHz": 0.47, "highest_NQR_line_MHz": 0.141}, "Al2": {"Vzz_1e21_V_per_m2": 0.09, "asymmetry": 0.0, "isotope": "27Al", "quadrupole_coupling_size_MHz": 0.311, "highest_NQR_line_MHz": 0.093}}}, "structure": {"cell": {"a": 4.199, "c": 5.949}, "sites": [["Fe", "1a", 0, 0, 0], ["Rh", "4i", 0, 0.5, 0.2486], ["Cu", "1d", 0.5, 0.5, 0.5], ["Al", "1b", 0, 0, 0.5], ["Al", "1c", 0.5, 0.5, 0]], "relaxed_in": "r²SCAN", "starting_structure": "a calculated one from the Open Quantum Materials Database"}, "ground_state": {"method": "r²SCAN", "program": "dft", "energy_above_hull_meV_per_atom": 8, "magnetic_order": "ferromagnetic"}, "notes_on_the_results": {"notes": ["At Cu, a coarser mesh of k-points changes the gradient by 6%.", "By Löwdin's projections, Cu's d orbitals hold 9.70 electrons, and dxy + dx²−y² − (dxz + dyz)/2 − dz² is 0.00, with z along the axis of Vzz. These counts move charge from anions to cations, so they compare only between sites with like neighbours, and to about 0.03 electron. A positive imbalance makes Vzz more positive, but uneven p orbitals, which aren't counted, often outweigh it.", "Where the asymmetry is near 1, Vzz's sign and axis say little."]}, "run_times": {"this_property": ["r²SCAN single point with electric field gradients, 2 runs (8 atoms, spin-polarised): 30 s (1,694 k-points) and 65 s (3,872 k-points) on 16 vCPUs (AMD EPYC).", "r²SCAN single point (8 atoms, 1,152 k-points, spin-polarised): 90 s on 4 vCPUs (AMD EPYC).", "Together these used 31 vCPU-minutes."]}}